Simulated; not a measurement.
{"formula": "Sr2Al2O5", "space_group": "Ima2", "property": "point defect", "of": {"defect": "Cl on O's site", "site": ["O", "8c", 0.1414, 0.0489, 0.4858]}, "method": {"name": "HSE06 supercell at one k-point, with the atoms held where r²SCAN left them after a search in PBEsol, and corrected for its size", "program": "VASP 6.6.1, with our DFT code for the band gap and the permittivities, and pydefect 0.10.1 for the correction", "known_error": "Twenty donors' levels were 0.13 eV from measured ones on average, but the eight deeper than 0.1 eV were 0.3 off and the worst 1.2."}, "notes": ["Only the nearest neighbours are listed, so longer bonds may be left out.", "The remaining notes are on the crystal's structure and ground state.", "The gap in r²SCAN is typically 20 to 30% too narrow, by our tests."], "caution": "Some of these results are doubtful; see the notes after them.", "structure": {"cell": {"a": 14.867, "b": 5.547, "c": 5.423}, "sites": [["Sr", "8c", 0.1116, 0.0122, 0], ["Al", "4a", 0, 0, 0.4963], ["Al", "4b", 0.25, 0.572, 0.0237], ["O", "4b", 0.25, 0.6739, 0.33], ["O", "8c", 0.0072, 0.7478, 0.2474], ["O", "8c", 0.1414, 0.0489, 0.4858]], "relaxed_in": "r²SCAN", "starting_structure": "a calculated one from the Alexandria database"}, "values": {"host_band_gap_eV": 4.57, "stable_charges": [1, 0, -1], "transition_levels": [{"charges": "+1/0", "above_valence_band_eV": 4.08, "below_conduction_band_eV": 0.49}, {"charges": "0/-1", "above_valence_band_eV": 4.13, "below_conduction_band_eV": 0.44}]}, "ground_state": {"method": "r²SCAN", "program": "our DFT code", "energy_above_hull_meV_per_atom": 52, "magnetic_order": "none"}, "notes_on_the_results": {"notes": ["Charges from +1 to −1 were calculated, in a supercell of 90 atoms whose images lie 11.4 Å apart. There, at one mean-value k-point, away from Γ, VASP relaxed 13 defect structures with PBEsol, and then, with r²SCAN, the best at each charge that the defect held. A relaxation stops, often at its first step in the second functional, once it is predicted to gain under 4 meV more in the first or 8 meV in the second, and that gain is counted. One that runs out of steps may have up to 50 meV left. The size correction (after Kumagai and Oba) uses a static permittivity of 11 to 21 by axis. Of three sites it is on the one that is lowest at a charge of +1, by 0.79 and 2.07 eV in PBEsol. Its other charges were started only there, and on another site its levels may differ.", "VASP then ran HSE06 on three of the defect's structures and on the perfect cell, with the atoms held. Those are the states that were stable in r²SCAN or might become so, and the hybrid hasn't tested any other charge. The valence-band top is the perfect cell's highest level, moved by r²SCAN's step from its k-point to the true top, and the gap of 4.6 eV is HSE06's by our DFT code.", "As the Fermi level rises through the gap, the defect's charge goes from +1 to 0, then −1. (+1/0) lies 4.08 eV above the valence-band top and 0.49 eV below the conduction-band bottom. (0/−1) lies 4.13 eV above the valence-band top and 0.44 eV below the conduction-band bottom.", "Counting from the valence-band top, the study from r²SCAN's energies, in the same gap, has (+1/0) at 4.00 eV; (0/−1) at 4.17 eV.", "At a charge of +1, it has 1 Al at 2.11 Å and 2 Sr at 2.62 to 2.82 Å, where O had 2 Al at 1.76 to 2.12 Å and 2 Sr at 2.48 to 2.68 Å (of which 1 Al is now 2.87 Å away), and lies 0.5 Å off the site. At a charge of 0, with one unpaired electron and 55% of the atoms' spin on one Al and two O, it has 1 Al at 2.11 Å and 2 Sr at 2.66 to 2.81 Å, where O had 2 Al at 1.76 to 2.12 Å and 2 Sr at 2.48 to 2.68 Å (of which 1 Al is now 2.91 Å away), and lies 0.5 Å off the site. At a charge of −1, it has 1 Al at 2.11 Å and 2 Sr at 2.68 to 2.81 Å, where O had 2 Al at 1.76 to 2.12 Å and 2 Sr at 2.48 to 2.68 Å (of which 1 Al is now 2.92 Å away), and lies 0.6 Å off the site.", "The charge 0 is stable by only 0.02 eV, which is within this method's error, so it may not be stable at all. In the study in r²SCAN, the last electron at a charge of −1 is bound hardly more deeply, if at all, than one that traps itself in the perfect crystal, which gains perhaps 0.60 eV with its self-interaction avoided. So it may belong or pass to the host, and that charge may not be stable. HSE06 often makes so wide a gap too narrow, by a few tenths of an eV or, in the widest, by over 2 eV, so levels may lie further from one edge or both than is given, and one just inside the true gap may be missed."]}, "run_times": {"this_property": ["Our DFT code, r²SCAN single point (18 atoms, 36 k-points): 7 s on 4 vCPUs (AMD EPYC 9R45).", "Our DFT code, HSE06 single point (18 atoms, 32 k-points): 43 s on 16 vCPUs (Intel Xeon).", "Our DFT code, r²SCAN single point with band energies (18 atoms, 128 k-points, bands at 4 k-points): 37 s on 4 vCPUs (Intel Xeon Platinum 8259CL).", "Our DFT code, r²SCAN DFPT Γ-point phonons, permittivity and Born charges with their ground state (18 atoms, 36 k-points, further k-points of its own for the field's response): 77 s on 4 vCPUs (AMD EPYC).", "pydefect, finite-size charge corrections, 14 runs: 2 to 3 s each on 4 vCPUs (AMD EPYC), summing to 30 s.", "Its runs, timed or not, include those on the perfect crystal, and the semilocal search for the defect's structures."]}}